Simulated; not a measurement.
{"formula": "SrSnVO5", "space_group": "C2/c", "property": "electronic permittivity and Born charges", "method": {"name": "HSE06 perturbation theory, with the ions held, on the structure from r²SCAN+U (U = 1 eV on V), in its magnetic order", "program": "dft", "known_error": "In our tests of HSE06 on 15 magnetic insulators, beside four in which it gave no value or didn't finish, the electronic permittivity was typically 6% from the measured one, and no crystal's mean error was much over 10%, except in two compounds of Eu, whose values were 20 and 51% too high."}, "notes": ["The indices and the reflectance, at normal incidence, hold well below the gap and above the vibrations, and the polarisability is by Clausius and Mossotti's relation. A single permittivity is a mean over directions, and the single index and the reflectance follow from the mean electronic permittivity. The principal indices are listed lowest first, and the birefringence is their spread.", "Tensors have x along a and y in the plane of a and b, and a Born tensor is that of the atom at its site's listed position, with a row for each direction of the field. An element's sites are numbered in the structure's order.", "The structure's stability wasn't tested in HSE06.", "The values leave out spin–orbit coupling.", "The remaining notes are on the crystal's structure and ground state.", "r²SCAN+U can choose the wrong magnetic order, or give one to a crystal that really has none.", "A U can give moments to a compound with one d electron that really has none, as it does the metal SrVO₃, and VO₂, whose ions really pair."], "caution": "Some of these results are doubtful; see the notes after them.", "values": {"electronic_permittivity": 3.8, "refractive_index": 1.95, "principal_refractive_indices": [1.89, 1.945, 2.011], "birefringence": 0.121, "reflectance_below_the_gap": 0.104, "electronic_polarisability_Å3_per_formula_unit": 12.7, "electronic_permittivity_tensor": [[3.66, 0, 0.11], [0, 4.04, 0], [0.11, 0, 3.69]], "born_charges_e": [{"site": "Sr", "mean": 2.57, "tensor": [[2.57, 0, 0.02], [0, 2.84, 0], [-0.11, 0, 2.29]]}, {"site": "Sn", "mean": 4.68, "tensor": [[4.53, 0.8, -0.18], [0.84, 4.85, -0.21], [0.82, -0.09, 4.67]]}, {"site": "V", "mean": 3.97, "tensor": [[3.84, 0, 0.59], [0, 4.44, 0], [-0.12, 0, 3.63]]}, {"site": "O1", "mean": -2.16, "tensor": [[-1.73, 0, 0.57], [0, -2.15, 0], [0.31, 0, -2.61]]}, {"site": "O2", "mean": -2.25, "tensor": [[-2.17, 0.74, 0.5], [0.78, -2.61, -0.9], [0.37, -0.8, -1.98]]}, {"site": "O3", "mean": -2.28, "tensor": [[-2.44, -1.0, -0.99], [-0.77, -2.38, -0.76], [-0.83, -0.72, -2.01]]}]}, "structure": {"cell": {"a": 6.817, "b": 9.485, "c": 7.347, "beta": 111.8}, "sites": [["Sr", "4e", 0, 0.332, 0.25], ["Sn", "4a", 0, 0, 0], ["V", "4e", 0, 0.6808, 0.25], ["O", "4e", 0, 0.0769, 0.25], ["O", "8f", 0.1003, 0.2029, 0.6107], ["O", "8f", 0.1787, 0.4372, 0.9215]], "relaxed_in": "r²SCAN+U (U = 1 eV on V)", "starting_structure": "a calculated one from the Alexandria database"}, "ground_state": {"method": "r²SCAN+U", "program": "dft", "energy_above_hull_meV_per_atom": 54, "magnetic_order": "antiferromagnetic"}, "notes_on_the_results": {"notes": ["Where the gap without exact exchange is narrow or closed, as it is here, HSE06's electronic permittivity can be far off."]}, "run_times": {"this_property": ["HSE06 single point (16 atoms, 45 k-points, spin-polarised): 6.8 min on 16 vCPUs (Intel Xeon).", "HSE06 DFPT permittivity and Born charges with their ground state (16 atoms, 45 k-points, further k-points of its own for the field's response, spin-polarised): 8.9 min on 32 vCPUs (AMD EPYC).", "Together these used 6.6 vCPU-hours."]}}